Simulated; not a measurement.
{"formula": "KICl2", "space_group": "P2_1/c", "property": "orbital make-up of the electronic states", "method": {"name": "r²SCAN+rVV10, with Löwdin's projections of the states", "program": "our DFT code", "known_error": "In our tests on 61 crystals, our DFT code and VASP agreed within 0.05 eV on a centre and 1 point on a share nine times in ten, but another choice of orbitals often changes a share by 10 to 60% of itself, and typically moves a centre by 0.1 eV, or by 0.3 for an early metal's d and 0.7 for a metal's p."}, "notes": ["Our DFT code projects the states on free atoms' orbitals, made orthogonal by Löwdin's method, and our own script averages over energy, so counts and shares are approximate.", "A shell's centre is the mean energy of the middle 80% of its filled states, over all its element's atoms, and its marks are the means around their 10% and 90% points. Its count includes its share of the bonds, so a formally empty shell has one too.", "Energies are from the valence-band top, and states are counted down to −17 eV. A shell may have gaps between its marks, so its centre is a mean and needn't be a level. Weight in a distant band can pull a mark far out, and the centre too.", "The shares of the highest filled and the lowest empty state are means over any states that are degenerate with them. Those within 0.3 eV can differ, since a flatter band nearby can outweigh that state.", "The rest of the states lies in shells that aren't named, such as most elements' outer s, or in no orbital, as between the atoms. Most metals' empty p shells aren't projected on, so their neighbours' counts and shares take in part of that weight.", "These states are calculated without spin–orbit coupling, which would split I 5p.", "The remaining notes are on the crystal's structure and ground state.", "The gap of a halide in r²SCAN+rVV10 is typically 25 to 35% too narrow, by our tests.", "With spin–orbit coupling a gap in r²SCAN+rVV10 is usually too narrow, so it needn't be nearer the real one than the gap without."], "caution": "The crystal's structure or ground state is in some doubt; see the notes after the results.", "values": {"filled_shells": {"K 3p": {"electrons_per_atom": 6.0, "centre_eV": -12.09, "lower_mark_eV": -12.2, "upper_mark_eV": -12.0}, "I 5p": {"electrons_per_atom": 4.8, "centre_eV": -1.54, "lower_mark_eV": -4.6, "upper_mark_eV": -0.1}, "Cl 3p": {"electrons_per_atom": 5.5, "centre_eV": -2.11, "lower_mark_eV": -4.0, "upper_mark_eV": -0.8}}, "shares_within_0.3_eV_of_the_valence_band_top_percent": {"I 5p": 70, "Cl 3p": 30, "the rest": 1}, "shares_within_0.3_eV_of_the_conduction_band_bottom_percent": {"I 5p": 54, "Cl 3p": 38, "the rest": 8}, "shares_of_the_highest_filled_state_percent": {"I 5p": 74, "Cl 3p": 25, "the rest": 1}, "shares_of_the_lowest_empty_state_percent": {"I 5p": 53, "Cl 3p": 36, "the rest": 12}}, "structure": {"cell": {"a": 8.359, "b": 10.694, "c": 12.018, "beta": 107.04}, "sites": [["K", "4e", 0.0293, 0.1947, 0.4085], ["K", "4e", 0.4574, 0.066, 0.1899], ["I", "4e", 0.137, 0.5158, 0.3857], ["I", "4e", 0.2842, 0.5926, 0.9182], ["Cl", "4e", 0.0982, 0.1787, 0.1618], ["Cl", "4e", 0.2438, 0.0169, 0.5975], ["Cl", "4e", 0.3162, 0.6947, 0.7321], ["Cl", "4e", 0.3701, 0.1504, 0.9297]], "relaxed_in": "r²SCAN+rVV10", "starting_structure": "a calculated one from the Materials Project"}, "ground_state": {"method": "r²SCAN+rVV10", "program": "our DFT code", "energy_above_hull_meV_per_atom": 0, "magnetic_order": "none"}, "notes_on_the_results": {"notes": ["The highest energy at which K 3p holds most of the states is −11.96 eV, and the next band begins 0.45 eV above that.", "The remaining notes are on the crystal's structure and ground state.", "The ground state's band edges weren't searched for again with spin–orbit coupling, so its gap with that may be too wide."]}, "run_times": {"this_property": ["Our DFT code, r²SCAN+rVV10 single point with density of states (32 atoms, 36 k-points, 210-point k-mesh for the density of states): 2.4 min on 16 vCPUs (AMD EPYC)."]}}